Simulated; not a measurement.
{"formula": "Nb3Al", "space_group": "Pm-3n", "property": "surface energy and work function", "of": {"face": "(1 1 0)", "termination": "half a plane of Nb, with Nb at 0.92 Å and Al at 1.83 Å beneath it as cut"}, "method": {"name": "r²SCAN on a slab", "program": "dft", "known_error": "In our r²SCAN tests, work functions were 0.2 eV too low on average and up to 0.7 (37 faces of 16 crystals), and five elements' mean surface energies within 21% of measurement; compounds' are untested."}, "notes": ["The surface stress is rough: in our test on one face of a metal, it went from 0.8 to 1.9 N/m with the mesh and the thickness.", "The cut leaves half of one plane on each side, and a face that ends in a whole plane can have very different values.", "The cut breaks 36.8 Nb–Nb (2.59 to 3.17 Å) and 21.0 Nb–Al (2.90 Å) bonds per nm², for the two new faces together.", "The slab is bare and stoichiometric. A learned potential (PET-OMat) chose its cut and starting positions, from which r²SCAN relaxed it. A reconstruction may have been missed, and no other thickness was tried."], "structure": {"cell": {"a": 5.184}, "sites": [["Nb", "6c", 0.25, 0, 0.5], ["Al", "2a", 0, 0, 0]], "relaxed_in": "r²SCAN", "starting_structure": "a calculated one from the Materials Project", "slab": {"atoms": 48, "thickness_A": 11.0, "surface_cell": {"a": 5.18, "b": 14.66, "gamma": 90.0}}}, "values": {"surface_energy_J_per_m2": 2.4, "work_function_eV": 4.0, "tensile_surface_stress_averaged_over_directions_N_per_m": 1.3, "outer_atoms_move_out_from_slab_middle_A": {"Nb": -0.37}}, "ground_state": {"method": "r²SCAN", "program": "dft", "energy_above_hull_meV_per_atom": 37, "magnetic_order": "none"}, "notes_on_the_results": {"notes": ["Another cut of this face gives 2.3 J/m², as the mean of its two sides."]}, "run_times": {"this_property": ["The learned potential PET-OMat, first guess at the structure, which DFT may not use (8 atoms): 9 s on 4 vCPUs (AMD EPYC).", "The learned potential PET-OMat, screening and relaxations of candidate slabs, 4 runs (at most 112 atoms): from 45 s (1 face) to 2.3 min (8 faces) on 16 vCPUs (AMD EPYC), summing to 4.7 min.", "r²SCAN relaxation in a fixed cell, 7 runs (cell with vacuum): from 67 s (32 atoms, 25 k-points, 4 steps) to 12 min (64 atoms, 15 k-points, 7 steps) on 16 vCPUs, summing to 40 min.", "r²SCAN single point, 11 runs: from 11 s (16 atoms, 832 k-points) to 4.5 min (64 atoms, 40 k-points, cell with vacuum) on 16 vCPUs, summing to 14 min.", "r²SCAN single point, 3 runs (8 atoms): from 15 s (1,573 k-points) to 42 s (1,584 k-points) on 4 vCPUs (AMD EPYC), summing to 97 s.", "Together these used 16 vCPU-hours.", "These runs were for 7 cuts of its faces together."]}}